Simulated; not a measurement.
{"formula": "Nb9Mn2Ge8", "space_group": "Pnma", "property": "orbital make-up of the electronic states", "method": {"name": "r²SCAN, with Löwdin's projections of the states", "program": "our DFT code", "known_error": "In our tests on 61 crystals, our DFT code and VASP agreed within 0.05 eV on a centre and 1 point on a share nine times in ten, but another choice of orbitals often changes a share by 10 to 60% of itself, and typically moves a centre by 0.1 eV, or by 0.3 for an early metal's d and 0.7 for a metal's p."}, "notes": ["Our DFT code projects the states on free atoms' orbitals, made orthogonal by Löwdin's method, and our own script averages over energy, so counts and shares are approximate.", "A shell's centre is the mean energy of the middle 80% of its filled states, over all its element's atoms, and its marks are the means around their 10% and 90% points. Its count includes its share of the bonds, so a formally empty shell has one too.", "Energies are from the Fermi level, and states are counted down to −12 eV, or −17 for Nb 4d, Ge 4s and Ge 4p. A shell may have gaps between its marks, so its centre is a mean and needn't be a level. Weight in a distant band can pull a mark far out, and the centre too.", "Densities of states are of both spins, and are converged to about 5%, except beside narrow peaks and in dips. Those at the Fermi level are averaged over about 0.1 eV, so beside a steep edge they take in its tail.", "The rest of the states lies in shells that aren't named, such as most elements' outer s, or in no orbital, as between the atoms. Most metals' empty p shells aren't projected on, so their neighbours' counts and shares take in part of that weight.", "The remaining notes are on the crystal's structure and ground state.", "r²SCAN can give a metal moments that are too large, or that the real one lacks, and can choose the wrong order."], "structure": {"cell": {"a": 13.995, "b": 5.294, "c": 16.834}, "sites": [["Nb", "4c", 0.051, 0.25, 0.0938], ["Nb", "4c", 0.1292, 0.25, 0.542], ["Nb", "4c", 0.2474, 0.25, 0.9712], ["Nb", "4c", 0.377, 0.25, 0.4958], ["Nb", "4c", 0.4314, 0.25, 0.6959], ["Nb", "8d", 0.0601, 0.4996, 0.38], ["Nb", "8d", 0.1341, 0.5034, 0.824], ["Mn", "4c", 0.1937, 0.25, 0.2483], ["Mn", "4c", 0.365, 0.25, 0.1595], ["Ge", "4c", 0.0116, 0.25, 0.2461], ["Ge", "4c", 0.0482, 0.25, 0.939], ["Ge", "4c", 0.0833, 0.25, 0.695], ["Ge", "4c", 0.2258, 0.25, 0.4033], ["Ge", "4c", 0.2957, 0.25, 0.8064], ["Ge", "4c", 0.44, 0.25, 0.0195], ["Ge", "8d", 0.2186, 0.5048, 0.1161]], "relaxed_in": "r²SCAN", "starting_structure": "a calculated one from the Materials Project"}, "values": {"filled_shells": {"Nb 4d": {"electrons_per_atom": 4.3, "centre_eV": -2.52, "lower_mark_eV": -6.2, "upper_mark_eV": -0.6}, "Mn 3d": {"electrons_per_atom": 5.7, "centre_eV": -2.78, "lower_mark_eV": -4.3, "upper_mark_eV": -0.9}, "Ge 4s": {"electrons_per_atom": 1.3, "centre_eV": -9.41, "lower_mark_eV": -11.1, "upper_mark_eV": -5.3}, "Ge 4p": {"electrons_per_atom": 2.9, "centre_eV": -3.63, "lower_mark_eV": -6.3, "upper_mark_eV": -1.5}}, "states_at_the_fermi_level_per_eV_per_atom": 0.44, "mean_states_per_eV_per_atom_in_ranges_from_the_fermi_level": {"−1.5 to 0 eV": 0.59, "−0.3 to 0 eV": 0.48, "0 to 0.3 eV": 0.44, "0 to 1.5 eV": 0.62}, "shares_at_the_fermi_level_percent": {"Nb 4d": 73, "Mn 3d": 11, "Ge 4p": 10, "Ge 4s": 1, "the rest": 4}, "states_at_the_fermi_level_per_eV_per_atom_of_its_element": {"Nb 4d": 0.68, "Mn 3d": 0.45, "Ge 4s": 0.013, "Ge 4p": 0.1}}, "ground_state": {"method": "r²SCAN", "program": "our DFT code", "energy_above_hull_meV_per_atom": 44, "magnetic_order": "antiferromagnetic"}, "notes_on_the_results": {"notes": ["Within 1.5 eV of the Fermi level the density of states, per eV and atom and averaged over about 0.1 eV, is highest (0.79) at −1.35 eV. Within 1.5 eV of the Fermi level it is lowest (0.42) at +0.15 eV."]}, "run_times": {"this_property": ["Our DFT code, r²SCAN single point with density of states (76 atoms, 63 k-points, 260-point k-mesh for the density of states, spin-polarised): 89 min on 16 vCPUs (Intel Xeon)."]}}